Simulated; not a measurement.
{"formula": "EuRhTeO6", "space_group": "P-31c", "property": "Bader charges", "method": {"name": "r²SCAN, with Bader's analysis of the density", "program": "our DFT code", "known_error": "In our tests on over 100 crystals, our DFT code's and VASP's mean charges of an element differed by 0.01 e in the median, and by about 0.3 e at most, in perchlorates, where our DFT code's match a calculation with all the electrons."}, "notes": ["A Bader charge is not an oxidation state: in a salt it's usually smaller, and in an alloy it also counts how the atoms share the space.", "Our own script averages the atoms' charges, and gives any maximum of the density on a bond between two like atoms of a non-metal or metalloid to those atoms.", "Electrons between the atoms, as in an electride, count as an atom's unless the density has a maximum there.", "The values leave out spin–orbit coupling.", "The remaining notes are on the crystal's structure and ground state.", "r²SCAN can make the volume of a compound of divalent Eu 5% too small. It also binds trivalent Eu too weakly, by about 0.6 eV for each Eu atom beyond its usual error, in our test against measurement.", "r²SCAN can choose the wrong magnetic order in a metal."], "caution": "The crystal's structure or ground state is in some doubt; see the notes after the results.", "values": {"mean_charges_e": {"Eu": 2.13, "Rh": 1.48, "Te": 3.36, "O": -1.16}, "mean_basin_volumes_Å3": {"Eu": 16.3, "Rh": 11.7, "Te": 8.7, "O": 13.6}}, "structure": {"cell": {"a": 5.205, "c": 10.087}, "sites": [["Eu", "2b", 0, 0, 0], ["Rh", "2c", "1/3", "2/3", 0.25], ["Te", "2d", "2/3", "1/3", 0.25], ["O", "12i", 0.0116, 0.3696, 0.6429]], "relaxed_in": "r²SCAN", "starting_structure": "a guess, made by putting other elements into another crystal's structure, and relaxing or resizing it with learned potentials"}, "ground_state": {"method": "r²SCAN", "program": "our DFT code", "energy_above_hull_meV_per_atom": 0, "magnetic_order": "ferromagnetic"}, "notes_on_the_results": {"notes": ["The remaining notes are on the crystal's structure and ground state.", "Its Eu has a moment of about 6 μB, which marks it as trivalent, or nearly so. The real trivalent ion has no moment in its ground state, since its orbital moment, which is left out here, cancels its spin. r²SCAN also puts its one empty majority-spin 4f level at or just above the Fermi level, which closes any real gap or makes it far too narrow.", "A distortion to a lower symmetry strains the crystal by up to 0.4%, which is averaged out in the structure that is given.", "r²SCAN puts europium's filled 4f states too high, which often closes a gap, and then makes its magnetic order unreliable. In that functional the crystal's electrons nearly fill whole bands, so the real one may well be a semiconductor."]}, "run_times": {"this_property": ["Our DFT code, r²SCAN single point with Bader charges (18 atoms, 360 k-points, spin-polarised): 12 min on 16 vCPUs (Intel Xeon)."]}}